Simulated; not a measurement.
{"defect": "a dangling bond on O, backed by one Ge", "passivant": "H", "place": "5.0 Å into the amorphous GeO₂ from interface 2, Ge(001) under GeO₂", "stack": "GeO₂ on Ge(001)", "series": ["one dangling bond's passivants (at H106, a dangling bond on O, backed by one Ge) in a stack of GeO₂ on Ge(001), by the passivant", "H on the dangling bonds in a stack of GeO₂ on Ge(001)"], "model": "The clean cell has 193 atoms and is 11.4 × 11.4 Å in the plane. It repeats 18 Å of Ge and 11 Å of amorphous GeO₂, with no vacuum. In the plane the Ge has r²SCAN's lattice constant (a = 5.677 Å). The film is one small, fully bonded network of about 3.6 g/cm³, which stands in for the glass. The channel's atoms with one, two and three bonds to O number 4, 4 and 0 at interface 1, and 1, 4 and 3 at interface 2. The cell is one of 48 networks that were annealed by switching bonds under a model of springs, with six H atoms on chosen sorts of site. The learned potential PET-MAD relaxed the lowest, and r²SCAN chose among eight for a low energy, a clean gap, a small field in the channel and a usual density. The cell was aged until 47 anneals and pushes with PET-MAD proposed nothing that r²SCAN put 0.01 eV lower. r²SCAN then relaxed its atoms and its period. A real interface has many local structures, and this is only one.", "method": "Plane-wave PAW DFT in our DFT code, with waves that fade out about a cutoff of 510 eV and end at 561, the one k-point (¼, ¼, ¼) and 0.01 eV of Gaussian smearing. The meta-GGA r²SCAN and the screened hybrid HSE06 each relaxed all the atoms, at a fixed lattice. The learned potential PET-MAD, which knows no charge, relaxed 11 starts of the bare defect and 12 with the passivant, and proposed their forms. Rough neutral single points, and then the relaxed states' orbitals, suggested which charges could be stable with the Fermi level between about -1.6 and 1.9 eV on HSE06's scale below. No charge past ±4 was tried, nor past ±2 in a cell that differs from the clean one only by an O atom or an added H. r²SCAN relaxed the likeliest forms, and any that were built by rule, with the charge +1, 0 or −1 when bare and 0 with the passivant. In each charge that the passivated one held, it also relaxed any new form among the lowest two that another learned potential found from those forms and 32 or more distortions. HSE06 relaxed the lowest of them, and further starts. Each charge's lowest state was then solved again with a free spin and a search for lower electronic states. A charge counts only if it stays at the defect, and its periodic images are removed by this study's own solution of Komsa and Pasquarello's model for layered dielectrics. The single points are only of the charges that HSE06 holds. So small a cell can't show a shallow level. A layer's band edges are calculated apart, in the same functional on a k-mesh, and lined up by the potential at its inner atoms. They are the bulk material's, and lack a thin layer's confinement, though a monolayer's are those of the lone sheet. A crystal's have r²SCAN's shift from spin–orbit coupling, which nothing else has, and a glass's lie in the tails of its bands. No energy has vibrations or temperature.", "known_errors": "Against 10 measured activation energies of H₂'s reaction with dangling bonds and of the H's loss, with zero-point terms, HSE06 was 0.35 eV off on average (16% of their size). That missed our marks, but beat predicting no change between like cases. The others' mean misses were: HISS 0.36 eV (17%), r²SCAN 0.39 eV (18%). At the Si and Ge of a channel, its barriers counted from H₂ in the gas were on average 0.33 eV too low (21%), and its energies to free an H atom 0.48 eV too high (18%). Some of the measured barriers count from H₂ dissolved in the oxide, which could move that first error by 0.1 eV (6%) either way. Those are all in Si, SiGe, SiC or SiO₂, and no other material's, passivant's or step's energy was checked. r²SCAN's anharmonic X–H stretches were on average 2.6% from 12 measured ones, some of them on free surfaces. That failed our check, as it did no better between like cases than predicting no change. Against 10 measured levels of dangling bonds at Si and SiC under SiO₂, HSE06 was 0.58 eV off on average (28% of the gap). That failed our check, as it did no better between like cases than predicting no change. On Si its +1/0 levels were on average 0.31 eV too low (28%), and its 0/−1 levels 0.13 eV too high (12%). On SiC those of a C adatom over a second-layer C, which may not be the measured centre, were 2.01 eV too high (62%). Against 46 measured levels of main-group defects in bulk crystals, placed in the middle of such stacks' channels, HSE06 gave a value for 43, and was 0.13 eV off on average (7% of the gap). That missed our marks, but beat predicting no change between like cases. Against 24 measured levels of transition metals placed likewise, HSE06 was 0.18 eV off on average (13% of the gap). That passed our check. Against 9 measured levels in insulators, which are less surely assigned, HSE06 gave a value for 7, and was 0.54 eV off on average (8% of the insulator's calculated gap), mostly too low. That missed our marks, but beat predicting no change between like cases. Against 36 measured valence offsets at insulators, HSE06 was 0.73 eV off on average (36% of their size), mostly too low. That missed our marks, but beat predicting no change between like cases. HSE06's isotropic hyperfine couplings were a median of 22% from 9 measured ones. That missed our marks, but beat predicting no change between like cases. This stack's HSE06 barrier for holes from Ge into amorphous GeO₂, as a mean over its interfaces, is 0.64 eV (16%) under the median of 3 laboratories' measurements, which span 0.9 eV. A 4×4 k-mesh moved r²SCAN's formation energies of seven defects by up to 0.03 eV (about 1%) in a stack on Si that is 12 Å wide, and a Si vacancy's by 0.18 eV (about 5%) in one of 11 Å. The search for forms had one round unless the method says two, and it can miss a lower one, above all in a glass. After one round, a harder search put some charge over 0.1 eV lower in r²SCAN in 18 of 70 random defects, by 0.55 eV on average (19% of those formation energies) and up to 1.3. After two, a third round did so in 8 of 50 others, by 0.47 eV on average (23% of those formation energies) and up to 1.0. A state with fewer than two unpaired electrons had our DFT code's light search for lower electronic states, and its standard one lowered none of 180 such states. In 139 defects, VASP's r²SCAN levels on the same structures differed by 0.02 eV on average (0.8% of the first layer's HSE06 gap). In 73 cases drawn at random, a wider search from another seed found a passivated form over 0.1 eV lower in r²SCAN for 21, by up to 3.44 eV (74% of its binding energy). In 69 cases, VASP's r²SCAN binding energy on the same structures differed by 0.03 eV on average (0.5%).", "notes": ["The passivated site is the clean stack's own, which was built round this H.", "In each charge the search preferred forms in which the passivant stays as a cap on that atom. One with other bonds can be lower.", "The lone interstitial: In HSE06's charge +1 it brings the new bond O136–H194. In HSE06's charge −1 it brings the new bond O193–H194.", "Bare: The defect may have further levels in its own layer's wider gap, since a charge whose orbital lies in the bands of Ge can't be kept on it here.", "Bare: At a level outside the gap of Ge, one of the two charges would in time give its carrier to those bands. It stays at the defect here, since this thin cell's gap is wider or its own atoms hold it.", "With the passivant: No other charge was run, as no form had an orbital at the defect that could take one in that range. This cell can't show a shallow level.", "With the passivant: The defect may have further levels in its own layer's wider gap, since a charge whose orbital lies in the bands of Ge can't be kept on it here."], "conventions": "Edges, levels and orbitals count from each functional's own valence edge of Ge, where that layer comes nearest to the bare defect, though a lone interstitial inside that layer counts from the edge at its own place. A built-in field makes that edge vary with depth, which moves any energy that changes the charge. A binding energy is what it takes to remove the passivant, and a reaction energy is negative where passivation gives energy off. An energy at an edge or at mid-gap has the Fermi level there in Ge, and each defect in its lowest held charge. Atoms keep their numbers in the clean stack, added ones follow those, and z runs across the layers. Each near atom is at its periodic image nearest the defect, so a bond may cross the cell's edge. An IAO charge is an atom's charge in our DFT code's intrinsic atomic orbitals.", "band_edges_eV": {"HSE06": {"Ge": {"valence": 0.0, "conduction": 0.67}, "amorphous GeO₂": {"valence": -3.32, "conduction": 1.87}}, "HISS": {"Ge": {"valence": 0.0, "conduction": 0.93}, "amorphous GeO₂": {"valence": -3.81, "conduction": 2.48}}, "TASK": {"Ge": {"valence": 0.0, "conduction": 0.73}, "amorphous GeO₂": {"valence": -2.91, "conduction": 2.33}}, "r²SCAN": {"Ge": {"valence": 0.0, "conduction": 0.26}, "amorphous GeO₂": {"valence": -2.63, "conduction": 1.31}}, "G₀W₀ from HSE06, in the bulk crystal, on HSE06's scale, with no like correction to the defect's levels": {"known_error": "G₀W₀'s edges aren't shown to be better than the hybrids'.", "Ge": {"valence": -0.51, "conduction": 0.27}}}, "binding_energy_eV": {"against a free H atom": {"with both in charge 0": {"HSE06": 5.4, "HISS": 5.45}, "at the valence edge": {"HSE06": 5.3, "HISS": 5.45, "r²SCAN": 4.98}, "at mid-gap": {"HSE06": 4.97, "HISS": 5.2, "r²SCAN": 4.85}, "at the conduction edge": {"HSE06": 4.64, "HISS": 4.74, "r²SCAN": 4.71}}, "against interstitial H, as found at one place 5.0 Å into the amorphous GeO₂": {"at the valence edge, where HSE06 gives that the charge +1": {"HSE06": 2.95, "r²SCAN": 2.79}, "at mid-gap, where HSE06 gives that the charge +1": {"HSE06": 2.95, "r²SCAN": 2.79}, "at the conduction edge, where HSE06 gives that the charge −1": {"HSE06": 2.57, "r²SCAN": 2.74}}}, "reaction_energy_at_mid-gap_eV": {"exchanging atoms with H₂ molecules": {"HSE06": -2.71, "HISS": -2.94, "r²SCAN": -2.51}}, "effect on the gap of Ge": {"bare, it has the charge −1 across the gap, as a fixed charge or an ionised acceptor; with the passivant, it is neutral across the gap": ["HSE06", "r²SCAN"], "bare, it has a deep level in the gap; with the passivant, it is neutral across the gap": ["HISS"]}, "lowest_held_charges_as_the_Fermi_level_rises_through_that_gap": {"bare": {"HSE06": ["−1"], "HISS": ["0", "−1"], "TASK": ["−1"], "r²SCAN": ["−1"]}, "passivated": {"HSE06": ["0"], "HISS": ["0"], "r²SCAN": ["0"]}}, "charge_transition_levels_eV": {"bare": {"0/−1": {"HSE06": -0.09, "HISS": 0.22, "TASK": -0.51}}, "passivated": "No deep level was found."}, "agreement_of_the_functionals": {"spread_of_the_binding_energy_at_mid-gap": "0.35 eV, or 7% of HSE06's binding energy", "all_give_the_reaction_with_the_elements_one_sign": true, "all_give_one_effect_on_the_gap": false}, "bare_at_mid-gap_in_HSE06": [{"charge": "−1", "net_spin_moment_mu_B": 0, "atoms": [{"atom": "O105", "bonds_angstrom": {"Ge107": 1.652}, "iao_charge": -0.94, "iao_charge_in_the_clean_stack": -0.81}], "largest_move_of_a_host_atom_angstrom": {"within 5 Å": 0.27, "beyond": 0.15}, "localised_orbitals": [{"eV": -2.16, "spin": "both", "filling": 1.0, "share_on_the_near_atoms": 0.6, "largest_shares": {"O105": 0.32, "O189": 0.09, "O140": 0.06, "Ge107": 0.06}}, {"eV": -0.59, "spin": "both", "filling": 1.0, "share_on_the_near_atoms": 0.97, "largest_shares": {"O105": 0.85}}, {"eV": -0.47, "spin": "both", "filling": 1.0, "share_on_the_near_atoms": 0.98, "largest_shares": {"O105": 0.84}}], "included_correction_for_periodic_images_eV": 0.15}], "passivated_in_HSE06": [{"charge": "0", "net_spin_moment_mu_B": 0, "atoms": [{"atom": "O105", "bonds_angstrom": {"H106": 0.962, "Ge107": 1.735}, "bond_angles_degrees": [115.7], "iao_charge": -0.81, "iao_charge_in_the_clean_stack": -0.81}, {"atom": "H106", "bonds_angstrom": {"O105": 0.962}, "iao_charge": 0.42, "iao_charge_in_the_clean_stack": 0.42}], "distances_across_the_defect_angstrom": {"O105–H106": 0.96}, "largest_move_of_a_host_atom_angstrom": {"within 5 Å": 0.0, "beyond": 0.0}, "included_correction_for_periodic_images_eV": 0.0, "near_atoms_angstrom": {"H106": [0.26, 0.35, 0.2], "O105": [-0.26, -0.35, -0.2], "Ge107": [-1.56, -0.98, 0.76], "O155": [2.22, 0.3, -1.68], "O180": [-0.87, -1.7, 2.19], "O140": [-2.69, 0.3, 1.06], "O136": [1.01, 2.91, 0.13], "O189": [-2.34, -2.24, -0.17], "O135": [-0.78, -1.67, -2.79], "O190": [-1.95, 3.04, 0.02], "Ge112": [2.91, -1.31, -1.74], "O144": [0.19, 0.92, -3.58], "O157": [3.31, -1.69, -0.1], "Ge109": [-0.48, 3.71, 0.71], "Ge119": [1.84, 1.17, -3.14], "Ge115": [-1.05, -0.28, -3.8], "O151": [1.39, -3.77, 0.3], "O139": [1.94, -2.53, -2.5], "Ge118": [0.32, -3.01, -2.93]}}], "hydrogen's_vibrations_in_r²SCAN": {"charge": "0", "stretches_with_only_that_bond's_atoms_moving_per_cm": [{"bond": "O105–H106", "length_angstrom": 0.965, "with_H": {"harmonic": 3779, "anharmonic_fundamental": 3612}, "with_D": {"harmonic": 2751, "anharmonic_fundamental": 2662}}], "harmonic_modes_of_its_H_with_all_other_atoms_held_per_cm": [290, 875, 3668], "their_zero_point_energy_eV": {"H": 0.3, "D": 0.212}}, "higher_forms_with_the_passivant": {"charge 0": {"r²SCAN": [{"eV_higher": 0.04, "net_spin_moment_mu_B": 0}]}}, "run_times": ["r²SCAN relaxation in our DFT code, 31 runs (192 to 194 atoms): 119 to 1,390 s each on 16 vCPUs (AMD EPYC, AMD EPYC 9755, Intel Xeon).", "search of the defect's forms with the learned potential PET-MAD, 4 runs (192 to 194 atoms): 94 to 737 s each on 16 vCPUs (Intel Xeon).", "r²SCAN single point with a search for lower states in our DFT code, 6 runs (192 to 194 atoms): 159 to 402 s each on 16 vCPUs (AMD EPYC, AMD EPYC 9755, Intel Xeon).", "r²SCAN rough single points on the proposed forms in our DFT code, 10 runs (192 to 194 atoms): 101 to 278 s each on 16 vCPUs (AMD EPYC, Intel Xeon, Intel Xeon 6975P-C).", "HSE06 relaxation in our DFT code, 4 runs (193 to 194 atoms): 317 to 1,370 s each on 32 vCPUs (AMD EPYC, Intel Xeon).", "HSE06 single point with a search for lower states in our DFT code, 3 runs (192 to 193 atoms): 42 to 72 s each on one H200.", "HSE06 relaxation in our DFT code, 3 runs (192 atoms): 21 to 55 s each on one H200.", "HISS single point with a search for lower states in our DFT code, 3 runs (192 to 193 atoms): 59 to 100 s each on one H200.", "TASK single point with a search for lower states in our DFT code, 3 runs (192 to 193 atoms): 150 to 968 s each on 16 vCPUs (AMD EPYC, Intel Xeon).", "r²SCAN relaxation in our DFT code, 3 runs (193 atoms): 10 to 21 s each on one H100.", "relaxations with a learned potential, and not DFT, 7 runs (193 to 194 atoms): 3 to 15 s each on one shared H100.", "r²SCAN single point with a search for lower states in our DFT code (193 atoms): 12 s on one H100.", "HSE06 relaxation in our DFT code (193 atoms): 17 s on one H100.", "HSE06 single point with a search for lower states in our DFT code, 4 runs (193 to 194 atoms): 42 to 47 s each on one H100.", "HISS single point with a search for lower states in our DFT code (193 atoms): 58 s on one H100.", "r²SCAN displacements of hydrogen in our DFT code (193 atoms): 511 s on 16 vCPUs (AMD EPYC)."]}